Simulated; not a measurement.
{"formula": "Au2TlP", "space_group": "I-42d", "property": "refractive index and optical absorption", "method": {"name": "r²SCAN+rVV10 by independent particles, moved to HSE06's gap, without excitons, local fields, phonons or spin–orbit coupling", "program": "dft", "known_error": "In our tests on 54 crystals with direct gaps over 1.2 eV, it missed the refractive index measured below the gap by 3% on average, while Abbe numbers were about a quarter too high, and absorption near the edge was often only half the measured."}, "notes": ["If p, d or f levels of Au and Tl form a band edge, spin–orbit coupling mixes them, which can brighten a weak or forbidden transition, though not one that parity forbids, and can shrink the spread between polarisations.", "The onsets share the error of HSE06's gap. In our tests on 56 compounds of Tl, Pb or Bi, HSE06 without spin–orbit coupling missed the measured gap by 0.5 eV on average, and was usually too wide.", "Coordinates of k are in the reciprocal axes of the conventional cell.", "The remaining notes are on the crystal's structure and ground state.", "The ground state's two gaps alone don't show whether spin–orbit coupling has inverted the bands.", "Without spin–orbit coupling, a narrow gap in r²SCAN+rVV10 of a compound of Sb, Te, Hg or Tl can be too wide as well as too narrow.", "With spin–orbit coupling a gap in r²SCAN+rVV10 is usually too narrow, unless the bands are inverted, so it needn't be nearer the real one than the gap without."], "caution": "Some of these results are doubtful; see the notes after them.", "structure": {"cell": {"a": 5.285, "c": 14.491}, "sites": [["Au", "8d", 0.3745, 0.25, 0.125], ["Tl", "4a", 0, 0, 0], ["P", "4b", 0, 0, 0.5]], "relaxed_in": "r²SCAN+rVV10", "starting_structure": "a calculated one from the Alexandria database"}, "values": {"refractive_index_at_long_wavelengths": 4.36, "electronic_permittivity": 19.0, "refractive_index_at_589_nm": 4.06, "refractive_index_at_589_nm_by_polarisation": {"across c": 4.45, "along c": 3.26}, "birefringence_at_long_wavelengths": 0.589, "birefringence_at_589_nm": 1.187, "abbe_number": null, "onset_of_direct_absorption_at_1_per_μm_eV": 1.04, "onset_above_band_gap_eV": 0.48, "onset_of_direct_absorption_at_10_per_μm_eV": 1.25, "direct_absorption_at_589_nm_per_μm": 35, "efficiency_of_an_ideal_solar_cell_0.5_μm_thick_by_direct_absorption_percent": 12.2}, "ground_state": {"method": "r²SCAN+rVV10", "program": "dft", "energy_above_hull_meV_per_atom": 110, "magnetic_order": "none"}, "notes_on_the_results": {"notes": ["Every transition is moved up by 0.26 eV, which makes the least direct gap 1.04 eV, as in HSE06. The band gap in HSE06 is 0.56 eV, and without phonons nothing is absorbed between the two.", "The transition across r²SCAN+rVV10's least direct gap, at a point near k = (0.34, 0.34, 0.51), is weak: its Kane energy 2|p|²/m is 0.78 eV, as a mean over polarisations (1.2 across c and 0.00 along c). The first transition at that point whose mean Kane energy is 1 eV or more lies 0.67 eV higher.", "Some polarisation reaches 1 per μm at 1.04 eV, and at 1.17 eV all of them do, a spread of 0.13 eV. By axis, it is first reached at 1.04 eV across c and 1.17 eV along c.", "Up to 8 eV, the mean ε₂, smoothed by 0.1 eV, has peaks of 20 at 1.7 eV and 31 at 2.7 eV.", "Light of 589 nm lies above the direct gap, so the index there is the real part of a complex one, which we haven't tested and which can change fast with the wavelength. The mean index rises by 0.0839 from 656 to 486 nm, for an Abbe number of 36.8, which doesn't count, since the crystal absorbs at or near those wavelengths.", "Sunlight (AM1.5G) offers 64.2 mA/cm² above the band gap of 0.56 eV, of which a film 500 nm thick on a mirror, with no reflection at its front, absorbs 45.7 by direct transitions. With only the radiative loss of a perfect absorber with that gap, a film's efficiency would be 12.2%. With so indirect a gap a real film also absorbs with a phonon's help, as silicon does, and could be far more efficient.", "Spin–orbit coupling, which is left out, narrows the least direct gap by 0.29 eV, and may move the onsets by as much. A solar cell's efficiency could be far from this one."]}, "run_times": {"this_property": ["HSE06 single point with band energies (8 atoms, 75 k-points, bands at 7 k-points): 47 s on 16 vCPUs (Intel Xeon).", "r²SCAN+rVV10 single point with independent-particle optics (8 atoms, 147 k-points, 94 bands, k·p interpolation between the k-points): 61 s on 4 vCPUs (Intel Xeon).", "r²SCAN+rVV10 single point with independent-particle optics (8 atoms, 147 k-points, 1 k-point for the optics, 13 empty bands): 42 s on 4 vCPUs (Intel Xeon).", "Together these used 19 vCPU-minutes."]}}